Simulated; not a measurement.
{"series": "Guests making the same hops into vacancies of amorphous Ta₂N, in which only the guest changes", "guest": "Y", "host": "amorphous Ta₂N", "what": "One Y atom on a site of Ta, hopping into a vacancy of that site's element beside it. A real glass needn't diffuse by vacancies, which can close up, above all when it's warm.", "method": "Plane-wave PAW DFT in our DFT code, in neutral cells at the host's own lattice, with a Gaussian smearing of 0.1 eV and no vibrational terms. r²SCAN relaxed the atoms to about 0.025 eV/Å, and ran climbing-image elastic bands to 0.06, at the one k-point (¼, ¼, ¼) and without the program's default test that a top has only one unstable direction. Its energies are single points with a search for lower electronic states, on a shifted 2×2×2 mesh, with a smooth cutoff centred on 510 eV, and are extrapolated to no smearing. PBEsol and RPBE have the same structures, scaled to the host's volume in that functional, with no relaxation or search of their own, so a very low barrier can come out negative. They start from r²SCAN's state, or for a foreign guest from V to Ni afresh, with a moment on it.", "search": "The learned potential PET-MAD-S 1.6 tried 24 random vacancies, each with up to three of its nearest like atoms. 23 stayed open at both ends of a hop with a barrier, and each took its easiest such hop. r²SCAN ran 12 of them for the host's own atom, and these are among those that it confirmed. So they aren't a fair sample of all its sites, and probably favour that atom over a guest. A guest starts from that atom's band. The potential also relaxed three bowed paths for it, and r²SCAN ran the lowest that went another way, if that was about as low. Other neighbours' hops, and the vacancy's way back round the guest, weren't tried.", "definitions": "The substitution energy is that of exchanging a host atom for the guest, with both elements as reservoirs. It and the binding count from any lower state to which the host relaxed once its atom was put back (host_settled_by_eV). A vacancy's formation energy is against its own element too. The binding is positive where the guest makes the vacancy cheaper to form. The barrier is the path's top over its start. The activation over the host's own atom is the guest's barrier, less that atom's on the same hop and less the binding. An element's reference is its crystal, relaxed in each functional: hexagonal close-packed Y (μB an atom: 0.7 in r²SCAN, though the real metal is no magnet); body-centred cubic Ta. A rate is (kT/h) exp(−barrier/kT), with that prefactor assumed, for a guest that is already at the start. It ignores the hop back, and so is no rate of diffusion. Neighbours lie within 0.45 Å of the sum of the two covalent radii. Charges and volumes are Bader's, and are null where the program warned of unstable basins at or beside the guest, and for Be, whose charges proved erratic. Moments are Hirshfeld's, and in a host that is otherwise no magnet a small one on the cell alone may be an artefact. atoms_near lists those within 3.6 Å of the guest, by their x, y and z from it in Å. band is at the one k-point, and gives each image's distance of the guest from its start in Å, and its energy in eV. Of the other bands, an unfinished one was usually stopped as too high, so its top is no saddle, and one to no well ends under 0.05 eV below its top. band's_warnings are the program's own codes. estimated_change_at_a_relaxed_volume_eV comes from the pressures and the bulk modulus, and isn't included in any value.", "lab_check": "This sort of host hasn't been checked. In metallic glasses, changes between guests in the main method's mean activation over the host's own atom missed those in measured activation energies of diffusion by 105% of their size.", "known_errors": "Sites differ, and one guest's barriers in one host scatter by a median 60% of their mean. A missed path leaves a barrier too high. Twice as many bowed paths from another seed moved 48 barriers by a mean of 0.000 eV (0.0% of their mean size). Going from the one k-point to the mesh moved 1309 barriers of voids and vacancies by a mean of 0.05 eV (5% of their mean size), and a 3×3×3 mesh then moved 16 voids' barriers by a mean of 0.02 eV (1% of their mean size). VASP's r²SCAN, on the same structures, differed from 23 barriers by a mean of 0.005 eV (0.5% of their mean size). The test of a top's order left 13 voids' barriers unchanged, 12 of them in metallic glasses. Three more, in trial cells of nitrides, gave no comparison, as the repeat found a lower start. No larger cell was tried.", "the_host": {"cells": "3 periodic cells with no surface, chosen from four or five for a low energy and no strong Bragg peak, though so small a cell can be partly ordered or demixed. Learned potentials quenched them from the melt (NEP89, under 1 GPa, at about 600 K/ps; PET-MAD-S 1.6 at about 3000 K/ps), with springs to keep hot anions from pairing. The learned PET-MAD-S 1.6 annealed each briefly and kept whichever of 460 or more local disturbances, swaps of unlike atoms among them, lowered it, and r²SCAN relaxed it to about zero stress. Such a glass can still settle further, and a deposited film can be more porous, less pure or crystalline.", "atoms_in_a_cell": {"N": 36, "Ta": 72}, "in_r²SCAN_without_spin": {"density_g_cm3": 14.87, "one_cell's_rough_bulk_modulus_GPa": 240, "states_at_the_Fermi_level_per_eV_and_atom": 0.42, "mean_Bader_charges_e": {"N": -1.76, "Ta": 0.88}}}, "over_the_hops": {"on_Ta_sites": {"substitution_energy_eV": {"count": 4, "mean": {"r²SCAN": 0.27, "PBEsol": 0.23, "RPBE": 0.26}, "r²SCAN's_range": [-0.21, 0.86], "r²SCAN's_standard_error": 0.23, "methods'_agreement_beyond_0.05_eV": {"on_each_member's_sign": {"agree": 3, "disagree": 0, "too_close_to_tell": 1}, "on_each_pair's_order": {"agree": 6, "disagree": 0}}}, "binding_to_the_vacancy_eV": {"count": 1, "mean": {"r²SCAN": 1.02, "PBEsol": 0.72, "RPBE": 0.89}, "methods'_agreement_beyond_0.05_eV": {"on_each_member's_sign": {"agree": 1, "disagree": 0}}}, "barrier_eV": {"count": 2, "mean": {"r²SCAN": 0.63, "PBEsol": 0.69, "RPBE": 0.55}, "r²SCAN's_range": [0.2, 1.07], "r²SCAN's_standard_error": 0.43, "methods'_agreement_beyond_0.05_eV": {"on_each_member's_sign": {"agree": 1, "disagree": 0, "too_close_to_tell": 1}, "on_each_pair's_order": {"agree": 1, "disagree": 0}}}, "activation_over_the_host's_own_atom_eV": {"count": 1, "mean": {"r²SCAN": -1.31, "PBEsol": -1.06, "RPBE": -1.38}, "methods'_agreement_beyond_0.05_eV": {"on_each_member's_sign": {"agree": 1, "disagree": 0}}}}}, "hops": [{"hop": 1, "cell": 1, "between_sites_of": "Ta", "no_barrier": "From both sites the guest relaxed to within 1 Å of one place, so it makes no hop between them.", "no_binding": "The guest's places with and without the vacancy are 2.0 Å apart, so the difference between two sites would count as binding.", "doubts": ["At the start, the guest lies over 1 Å from its place in the hop of the host's own atom."], "substitution_energy_eV": {"r²SCAN": 0.86, "PBEsol": 0.8, "RPBE": 0.83}, "barrier_of_the_host's_own_atom_eV": {"r²SCAN": 0.29, "PBEsol": 0.47, "RPBE": 0.35}, "vacancy's_formation_energy_with_no_guest_eV": {"r²SCAN": 2.66, "PBEsol": 2.77, "RPBE": 2.37}, "in_r²SCAN": {"with_no_vacancy": {"distance_from_the_site_Å": 0.1, "neighbours": {"N": {"count": 4, "shortest_Å": 2.19, "mean_Å": 2.32}, "Ta": {"count": 11, "shortest_Å": 2.82, "mean_Å": 3.23}}, "charge_e": 1.57, "volume_Å³": 13.2, "moment_μB": 0.0}, "at_the_start": {"neighbours": {"N": {"count": 4, "shortest_Å": 2.25, "mean_Å": 2.53}, "Ta": {"count": 12, "shortest_Å": 2.78, "mean_Å": 3.41}}, "charge_e": 1.65, "volume_Å³": 14.6, "moment_μB": 0.0, "atoms_near": "N -0.01 -0.39 2.22; N 1.70 1.51 0.64; N 0.71 -0.73 -2.35; Ta -1.13 0.49 -2.49; N -2.85 -0.61 0.50; Ta -1.71 -1.55 1.92; N 0.08 -2.90 1.03; Ta 1.27 2.66 -1.05; Ta 1.54 -1.83 2.07; Ta 3.22 0.09 0.02; Ta 1.63 0.97 2.60; N -1.79 -1.52 -2.30; Ta -1.76 2.73 -0.54"}}}, {"hop": 2, "cell": 1, "between_sites_of": "Ta", "no_binding": "Beside the vacancy the guest led to an arrangement that is lower for the host's own atom too, and that gain would count as binding.", "doubts": ["Some of these results are doubtful; see the notes after them."], "barrier_eV": {"r²SCAN": 1.07, "PBEsol": 1.12, "RPBE": 1.1}, "end_over_start_eV": {"r²SCAN": 0.08, "PBEsol": 0.17, "RPBE": 0.1}, "substitution_energy_eV": {"r²SCAN": 0.03, "PBEsol": 0.08, "RPBE": 0.08}, "barrier_of_the_host's_own_atom_eV": {"r²SCAN": 1.17, "PBEsol": 1.09, "RPBE": 1.15}, "vacancy's_formation_energy_with_no_guest_eV": {"PBEsol": 1.79, "RPBE": 1.34}, "log10_of_the_hop's_rate_per_s": {"100 °C": {"r²SCAN": -1.5, "PBEsol": -2.2, "RPBE": -2.0, "spread": 0.7}, "400 °C": {"r²SCAN": 5.2, "PBEsol": 4.8, "RPBE": 4.9, "spread": 0.4}}, "in_r²SCAN": {"with_no_vacancy": {"distance_from_the_site_Å": 0.2, "neighbours": {"N": {"count": 4, "shortest_Å": 2.24, "mean_Å": 2.33}, "Ta": {"count": 13, "shortest_Å": 2.81, "mean_Å": 3.23}}, "charge_e": 1.63, "volume_Å³": 12.5, "moment_μB": 0.0}, "at_the_start": {"neighbours": {"N": {"count": 4, "shortest_Å": 2.27, "mean_Å": 2.34}, "Ta": {"count": 12, "shortest_Å": 2.85, "mean_Å": 3.25}}, "charge_e": 1.62, "volume_Å³": 13.2, "moment_μB": 0.0}, "at_the_top": {"neighbours": {"N": {"count": 4, "shortest_Å": 2.29, "mean_Å": 2.43}, "Ta": {"count": 11, "shortest_Å": 2.68, "mean_Å": 3.35}}, "charge_e": 1.5, "volume_Å³": 14.5, "moment_μB": 0.0, "atoms_near": "N 2.25 0.34 0.30; N -1.96 -1.22 0.05; N -1.65 1.62 0.75; Ta -0.77 2.25 -1.24; N -0.65 -1.30 -2.28; Ta -2.46 -0.09 -1.70; Ta 2.40 -1.74 0.38; Ta -1.61 -1.47 2.10; Ta 2.00 2.29 -0.16; Ta -0.70 -2.91 -0.58; N -0.80 0.10 3.13; Ta 2.54 0.67 2.37; N 2.32 -2.14 -1.67; Ta -0.50 3.31 1.31"}, "moving_most_across_the_top": "the guest", "at_the_end": {"neighbours": {"N": {"count": 4, "shortest_Å": 2.31, "mean_Å": 2.38}, "Ta": {"count": 10, "shortest_Å": 2.78, "mean_Å": 3.18}}, "charge_e": 1.56, "volume_Å³": 13.7, "moment_μB": 0.0}, "jump_Å": 2.26, "neighbours_left_behind": 8, "other_atoms_that_moved_over_1_Å": ["N 1.1"], "band": [[0.0, 0.0], [0.1, 0.14], [0.5, 0.6], [1.0, 0.98], [1.5, 0.74], [1.8, 0.48], [2.0, 0.14], [2.1, -0.01], [2.3, -0.12]], "moved_with_spin": false, "rise_in_the_cell's_pressure_from_start_to_top_GPa": -0.3, "estimated_change_at_a_relaxed_volume_eV": {"barrier": -0.01}}, "notes_on_the_results": {"doubts": ["At the start, a host atom lies over 1 Å from its place in the hop of the host's own atom."]}}, {"hop": 3, "cell": 2, "between_sites_of": "Ta", "no_barrier": "From both sites the guest relaxed to within 1 Å of one place, so it makes no hop between them.", "no_binding": "The guest's places with and without the vacancy are 1.4 Å apart, so the difference between two sites might count as binding.", "substitution_energy_eV": {"r²SCAN": 0.4, "PBEsol": 0.31, "RPBE": 0.38}, "barrier_of_the_host's_own_atom_eV": {"r²SCAN": 0.72, "PBEsol": 0.58, "RPBE": 0.71}, "vacancy's_formation_energy_with_no_guest_eV": {"r²SCAN": 1.71, "PBEsol": 1.98, "RPBE": 1.4}, "in_r²SCAN": {"with_no_vacancy": {"distance_from_the_site_Å": 0.3, "neighbours": {"N": {"count": 4, "shortest_Å": 2.34, "mean_Å": 2.52}, "Ta": {"count": 10, "shortest_Å": 2.91, "mean_Å": 3.14}}, "charge_e": 1.4, "volume_Å³": 14.1, "moment_μB": 0.0}, "at_the_start": {"neighbours": {"N": {"count": 3, "shortest_Å": 2.38, "mean_Å": 2.6}, "Ta": {"count": 14, "shortest_Å": 3.06, "mean_Å": 3.53}}, "charge_e": 1.63, "volume_Å³": 15.9, "moment_μB": 0.0}}}, {"hop": 4, "cell": 3, "between_sites_of": "Ta", "doubts": ["Some of these results are doubtful; see the notes after them."], "barrier_eV": {"r²SCAN": 0.2, "PBEsol": 0.26, "RPBE": -0.01}, "end_over_start_eV": {"r²SCAN": 0.2, "PBEsol": 0.26, "RPBE": -0.01}, "substitution_energy_eV": {"r²SCAN": -0.21, "PBEsol": -0.29, "RPBE": -0.28}, "binding_to_the_vacancy_eV": {"r²SCAN": 1.02, "PBEsol": 0.72, "RPBE": 0.89}, "activation_over_the_host's_own_atom_eV": {"r²SCAN": -1.31, "PBEsol": -1.06, "RPBE": -1.38}, "barrier_of_the_host's_own_atom_eV": {"r²SCAN": 0.5, "PBEsol": 0.61, "RPBE": 0.48}, "vacancy's_formation_energy_with_no_guest_eV": {"PBEsol": 2.78, "RPBE": 2.59}, "log10_of_the_hop's_rate_per_s": {"100 °C": {"r²SCAN": 10.2, "PBEsol": 9.3, "RPBE": 12.9, "spread": 3.6}, "400 °C": {"r²SCAN": 11.6, "PBEsol": 11.2, "RPBE": 13.1, "spread": 1.9}}, "in_r²SCAN": {"with_no_vacancy": {"distance_from_the_site_Å": 0.1, "neighbours": {"N": {"count": 5, "shortest_Å": 2.27, "mean_Å": 2.28}, "Ta": {"count": 11, "shortest_Å": 2.91, "mean_Å": 3.28}}, "charge_e": 1.73, "volume_Å³": 12.3, "moment_μB": 0.0}, "at_the_start": {"neighbours": {"N": {"count": 5, "shortest_Å": 2.2, "mean_Å": 2.35}, "Ta": {"count": 13, "shortest_Å": 2.84, "mean_Å": 3.51}}, "charge_e": 1.84, "volume_Å³": 13.3, "moment_μB": 0.0, "atoms_near": "N -0.92 -1.98 0.25; N -1.87 1.31 0.15; N 2.13 -0.15 -0.93; N 1.02 2.14 -0.13; N -0.75 -0.62 -2.35; Ta 2.57 0.95 0.76; Ta -2.96 -0.72 0.71; Ta 1.49 -1.17 -2.54; Ta -0.83 -2.64 -1.67; Ta -2.29 1.23 -1.98; Ta -0.66 3.15 -0.69; Ta -1.54 2.18 2.17; Ta 0.92 -3.30 0.88"}, "at_the_top": {"neighbours": {"N": {"count": 2, "shortest_Å": 2.17, "mean_Å": 2.33}, "Ta": {"count": 12, "shortest_Å": 3.02, "mean_Å": 3.43}}, "charge_e": 1.67, "volume_Å³": 15.1, "moment_μB": 0.0}, "moving_most_across_the_top": "the guest", "at_the_end": {"neighbours": {"N": {"count": 2, "shortest_Å": 2.17, "mean_Å": 2.33}, "Ta": {"count": 12, "shortest_Å": 3.02, "mean_Å": 3.43}}, "charge_e": 1.67, "volume_Å³": 15.1, "moment_μB": 0.0}, "jump_Å": 1.44, "neighbours_left_behind": 8, "other_atoms_that_moved_over_1_Å": [], "band": [[0.0, 0.0], [0.1, 0.03], [0.2, 0.02], [0.5, 0.07], [0.8, 0.13], [1.1, 0.2], [1.4, 0.2]], "band's_warnings": ["barrier_unreliable"], "moved_with_spin": false, "rise_in_the_cell's_pressure_from_start_to_top_GPa": 0.11, "estimated_change_at_a_relaxed_volume_eV": {"barrier": 0.0}}, "notes_on_the_results": {"doubts": ["The end lies under 0.05 eV below the top, on the band or in the single points, so the guest may fall straight back."]}}], "run_times": ["r²SCAN relaxations and elastic bands in our DFT code, for a hop into a vacancy, 4 runs (107 atoms): 40 to 65 s each on one H200.", "searches for lower electronic states, and single points in r²SCAN, PBEsol and RPBE, in our DFT code, 6 runs (107 to 108 atoms): 59 to 171 s each on one H200.", "a search for paths on the learned potential PET-MAD-S 1.6, 4 runs (107 atoms): 34 to 359 s each on 4 vCPUs (AMD EPYC).", "r²SCAN relaxations and elastic bands in our DFT code, for a hop into a vacancy, 4 runs (107 atoms): 389 to 2,450 s each on 16 vCPUs (AMD EPYC 9755, Intel Xeon 6975P-C).", "searches for lower electronic states, and single points in r²SCAN, PBEsol and RPBE, in our DFT code, 8 runs (107 to 108 atoms): 1,262 to 12,553 s each on 16 vCPUs (AMD EPYC, AMD EPYC 9755, Intel Xeon, Intel Xeon 6975P-C).", "r²SCAN relaxations in our DFT code, of a guest on the host's site, 4 runs (108 atoms): 211 to 360 s each on 8 vCPUs (AMD EPYC).", "r²SCAN relaxation of an element's crystal in our DFT code, 2 runs (1 to 2 atoms): 11 to 22 s each on 8 vCPUs (AMD EPYC).", "PBEsol relaxation of an element's crystal in our DFT code, 2 runs (1 to 2 atoms): 8 to 14 s each on 8 vCPUs (AMD EPYC).", "RPBE relaxation of an element's crystal in our DFT code, 2 runs (1 to 2 atoms): 9 to 13 s each on 8 vCPUs (AMD EPYC).", "searches for lower electronic states, and single points in r²SCAN, PBEsol and RPBE, in our DFT code (108 atoms): 56 s on one H100."]}